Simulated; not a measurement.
{"material": "GaN with Sc on 16.7% of the cation sites, as a (0001) film at 0% biaxial strain", "wanted": "its permittivity, stiffness and piezoelectric constants", "series": ["GaN with n Sc on cation sites, in a cell of 48 formula units, as a film at 0% strain: the number n changes", "GaN with 8 X on cation sites, in a cell of 48 formula units, as a film at 0% strain: the element X changes", "GaN with 8 Sc on cation sites, in a cell of 48 formula units, as a film: the strain changes"], "method": "Plane-wave PAW DFT in our DFT code, at 0 K, in a neutral periodic cell of 48 formula units, Ga40Sc8N48, with a smooth cutoff centred at 570 eV (510 in HSE06). Structures were searched with the learned potential PET-MAD, and relaxed on the forces of r²SCAN+rVV10. The cations are in one fixed quasi-random arrangement. The film is a bulk cell with no surfaces, whose plane is held at this strain from the same composition's stress-free wurtzite phase (positive is tensile). Its height is free. Values in r²SCAN, PBEsol and LDA are each relaxed again in that functional, on its own lattice. Gaps are between the last filled and the first empty level on four k-points that include Γ, after a search for lower electronic states, and HSE06's are on the r²SCAN+rVV10 structures. Optical permittivities and Born charges are by perturbation theory, on k-points that our DFT code refines. The ions' harmonic response, the stiffness and the Berry phases are by finite differences on a shifted 2×2×2 k-mesh.", "definitions": "Permittivities are relative and at fixed strain, stiffnesses are at fixed field, and piezoelectric constants are the proper ones. All are those of one domain, with no part from moving walls, hopping defects or a change of phase. Axis 3 is c, from a cation to the anion that it bonds along c, and the tensors are averaged about it. d33f = e33/C33 and e31f = e31 − e33·C13/C33 are a clamped film's, kt² = e33²/(e33² + ε₀·ε33·C33), and the sound speed is the longitudinal one at open circuit. Stiffnesses are the slopes of the stress in the strained state, and C13 is that of σ3. The effective polar frequency is that at which one vibration with all the Born charges' strength would give the ions' part of the permittivity. The shifts are means along axis 3, for a field or a strain along it, and linearity is tested only there. Coordinations are Hoppe's effective ones.", "known_errors": ["Mean errors of r²SCAN+rVV10 against measurements at room temperature, with marks that were set beforehand: undoped wurtzites' stiffness, 5% on 15 values (mark 10%); undoped wurtzites' piezoelectric constants, 17% on 6 values (mark 20%); undoped wurtzites' static permittivity, 8% on 5 values (mark 15%); d33 in wurtzite alloys other than AlScN, 57% on 4 values (mark 30%), which misses; their gain in d33, 37% on 6 changes with doping (mark 50%); wurtzites' optical permittivity, 12% on 11 values (mark 10%) and 37% on 5 changes with doping (mark 50%), which misses.", "For GaN alone, the sizes were off by these amounts: static permittivity +0 to +1% (2 values); stiffness −2 to +5% (5 values); optical permittivity +1% (1 value).", "Most alloys' measured values are films' or resonators', and laboratories differ by up to about half, so that error may not all be the method's. Strained films, GaN's piezoelectric constants and hosts other than AlN, GaN and ZnO weren't checked against measurements.", "Against denser k-meshes, in three alloys, the semilocal permittivities, stiffnesses and e33 moved by 0.2% at most, and the shears' e by under 2%.", "In 8 polar cells VASP, along our DFT code's patterns of shifts, differed on average by 12.6% in the ions' part of ε33, 1.2% in e33 and 0.3% in C33.", "In 12 nitride alloys, the standard deviation between two or three quasi-random arrangements was 0 to 8% in e33, 1 to 12% in d33f and 0 to 5% in ε33."], "phases": {"wurtzite": {"static_permittivity_33": {"r²SCAN+rVV10": 11.7, "r²SCAN": 11.78, "PBEsol": 12.37, "LDA": 11.94}, "static_permittivity_11": {"r²SCAN+rVV10": 10.12, "r²SCAN": 10.19, "PBEsol": 10.7, "LDA": 10.35}, "optical_permittivity_33": {"r²SCAN+rVV10": 5.75, "r²SCAN": 5.73, "PBEsol": 6.25, "LDA": 6.1}, "optical_permittivity_11": {"r²SCAN+rVV10": 5.59, "r²SCAN": 5.58, "PBEsol": 6.05, "LDA": 5.92}, "e33_C_per_m2": {"r²SCAN+rVV10": 1.21, "r²SCAN": 1.13, "PBEsol": 1.16, "LDA": 1.24}, "e31_C_per_m2": {"r²SCAN+rVV10": -0.5, "r²SCAN": -0.46, "PBEsol": -0.48, "LDA": -0.52}, "e15_C_per_m2": {"r²SCAN+rVV10": -0.29, "r²SCAN": -0.26, "PBEsol": -0.28, "LDA": -0.31}, "d33f_pm_per_V": {"r²SCAN+rVV10": 3.89, "r²SCAN": 3.67, "PBEsol": 3.94, "LDA": 3.98}, "e31f_C_per_m2": {"r²SCAN+rVV10": -0.95, "r²SCAN": -0.87, "PBEsol": -0.92, "LDA": -1.0}, "thickness_coupling_kt2_percent": {"r²SCAN+rVV10": 4.3, "r²SCAN": 3.8, "PBEsol": 4.0, "LDA": 4.5}, "C33_GPa": {"r²SCAN+rVV10": 310, "r²SCAN": 309, "PBEsol": 294, "LDA": 312}, "C11_GPa": {"r²SCAN+rVV10": 318, "r²SCAN": 316, "PBEsol": 301, "LDA": 319}, "C12_GPa": {"r²SCAN+rVV10": 140, "r²SCAN": 136, "PBEsol": 133, "LDA": 144}, "C13_GPa": {"r²SCAN+rVV10": 116, "r²SCAN": 112, "PBEsol": 110, "LDA": 120}, "C44_GPa": {"r²SCAN+rVV10": 84, "r²SCAN": 85, "PBEsol": 79, "LDA": 83}, "sound_speed_along_c_km_per_s": {"r²SCAN+rVV10": 7.6, "r²SCAN": 7.59, "PBEsol": 7.4, "LDA": 7.54}, "gap_eV": {"r²SCAN+rVV10": 2.71, "r²SCAN": 2.71, "PBEsol": 2.26, "LDA": 2.49, "HSE06": 3.56}, "lattice_constants_A": {"r²SCAN+rVV10": [3.235, 5.196], "r²SCAN": [3.242, 5.207], "PBEsol": [3.238, 5.203], "LDA": [3.208, 5.156]}, "what_explains_them_in_r²SCAN+rVV10": {"c_over_a": 1.606, "mean_u": 0.3805, "least_and_most_buckling_of_a_column_A": [0.48, 0.66], "volume_per_cation_site_A3": 23.54, "density_g_per_cm3": 5.614, "by_element": {"Ga": {"coordination": 4.0, "bond_A": 1.952, "bader_charge_e": 1.65, "born_charge_11_33_e": [2.67, 2.78], "shift_against_N_pm_per_MV_per_cm": 0.25, "shift_against_N_pm_per_percent_of_strain": 0.81}, "Sc": {"coordination": 4.0, "bond_A": 2.069, "bader_charge_e": 1.9, "born_charge_11_33_e": [3.01, 3.28], "shift_against_N_pm_per_MV_per_cm": 0.37, "shift_against_N_pm_per_percent_of_strain": 2.28}, "N": {"coordination": 3.9, "bond_A": 1.966, "bader_charge_e": -1.69, "born_charge_11_33_e": [-2.72, -2.86]}}, "mean_stress_in_the_plane_GPa": 0.0, "effective_polar_frequency_11_33_per_cm": [548, 503], "ions'_part_of_the_permittivity_33": {"linear": 5.95, "between fields of ±1 MV/cm": 5.95}, "with_the_ions_clamped": {"e33_C_per_m2": -0.89, "C33_GPa": 408}, "ions'_part_of_e33_C_per_m2": {"linear": 2.1, "between strains of ±0.5%": 2.1}}}}, "changes": {"from": "GaN with Sc on 16.7% of the cation sites, stress-free", "the wurtzite phase's static permittivity along c": {"r²SCAN+rVV10": 0.0, "r²SCAN": 0.0, "PBEsol": 0.0, "LDA": 0.0, "methods_agree_on_the_sign": "too close to tell"}, "the wurtzite phase's e33, in C/m²": {"r²SCAN+rVV10": 0.0, "r²SCAN": 0.0, "PBEsol": 0.0, "LDA": 0.0, "methods_agree_on_the_sign": "too close to tell"}, "the wurtzite phase's d33 with its plane clamped, in pm/V": {"r²SCAN+rVV10": 0.0, "r²SCAN": 0.0, "PBEsol": -0.01, "LDA": 0.0, "methods_agree_on_the_sign": "too close to tell"}, "the wurtzite phase's thickness coupling kt², in %": {"r²SCAN+rVV10": 0.0, "r²SCAN": 0.0, "PBEsol": 0.0, "LDA": 0.0, "methods_agree_on_the_sign": "too close to tell"}, "the wurtzite phase's C33, in GPa": {"r²SCAN+rVV10": 0, "r²SCAN": 0, "PBEsol": 0, "LDA": 0, "methods_agree_on_the_sign": "too close to tell"}}, "r²SCAN+rVV10_structure_of_the_wurtzite_phase": {"cell_A": [[9.705, 0.0, 0.0], [0.0, 11.206, 0.0], [0.0, 0.0, 10.391]], "fractional_positions": {"Ga": "0.0013 0.0006 0.0005; 0.1651 0.2485 0.9997; 0.9994 0.1643 0.2506; 0.1629 0.4119 0.2496; 0.9964 0.0001 0.5008; 0.1620 0.2496 0.5007; 0.9988 0.1669 0.7504; 0.1641 0.4135 0.7515; 0.0039 0.5018 0.9988; 0.1620 0.7529 0.0009; 0.0016 0.6701 0.2508; 0.1615 0.9201 0.2492; 0.9969 0.4993 0.5031; 0.1604 0.7532 0.5005; 0.9983 0.6670 0.7496; 0.1623 0.9197 0.7521; 0.3305 0.9999 0.0019; 0.4995 0.2507 0.0024; 0.3311 0.1700 0.2485; 0.5028 0.4088 0.2516; 0.5032 0.2463 0.4988; 0.3316 0.1632 0.7519; 0.3316 0.4950 0.0072; 0.4988 0.7513 0.9989; 0.5020 0.9217 0.2514; 0.5052 0.7519 0.5028; 0.4997 0.9185 0.7497; 0.8343 0.2503 0.9986; 0.6683 0.1632 0.2524; 0.6714 0.9987 0.5021; 0.8338 0.2498 0.5025; 0.6686 0.1661 0.7486; 0.8369 0.4176 0.7526; 0.6650 0.4994 0.9989; 0.8390 0.7497 0.9992; 0.8364 0.9184 0.2518; 0.6725 0.5001 0.5045; 0.8344 0.7497 0.5024; 0.6720 0.6699 0.7516; 0.8377 0.9156 0.7492", "Sc": "0.3322 0.0010 0.4947; 0.5015 0.4118 0.7472; 0.3301 0.6704 0.2412; 0.3306 0.4976 0.4898; 0.3303 0.6690 0.7506; 0.6677 0.0003 0.9952; 0.8362 0.4143 0.2463; 0.6680 0.6699 0.2468", "N": "0.9990 0.0024 0.1883; 0.1630 0.2478 0.1876; 0.9977 0.1650 0.4398; 0.1517 0.4109 0.4363; 0.9989 0.0030 0.6889; 0.1655 0.2478 0.6902; 0.9995 0.1662 0.9383; 0.1667 0.4142 0.9404; 0.0102 0.5072 0.1853; 0.1562 0.7593 0.1866; 0.9985 0.6646 0.4400; 0.1546 0.9151 0.4359; 0.0014 0.5001 0.6919; 0.1553 0.7573 0.6881; 0.0017 0.6656 0.9371; 0.1658 0.9182 0.9405; 0.3317 0.0025 0.1935; 0.5019 0.2444 0.1905; 0.3315 0.1781 0.4355; 0.5135 0.4112 0.4416; 0.3304 0.9982 0.6944; 0.4993 0.2361 0.6855; 0.3330 0.1666 0.9414; 0.4973 0.4166 0.9467; 0.3336 0.4872 0.1981; 0.5004 0.7628 0.1842; 0.3328 0.6782 0.4444; 0.5110 0.9148 0.4390; 0.3251 0.4955 0.6881; 0.5095 0.7545 0.6905; 0.3303 0.6635 0.9551; 0.4898 0.9138 0.9367; 0.6691 0.9997 0.1947; 0.8335 0.2394 0.1860; 0.6700 0.1641 0.4411; 0.8340 0.4155 0.4464; 0.6700 0.9992 0.6933; 0.8338 0.2514 0.6910; 0.6663 0.1770 0.9354; 0.8357 0.4182 0.9430; 0.6587 0.4957 0.1850; 0.8434 0.7560 0.1862; 0.6687 0.6653 0.4468; 0.8342 0.9149 0.4409; 0.6766 0.5051 0.6925; 0.8357 0.7512 0.6901; 0.6681 0.6679 0.9422; 0.8439 0.9122 0.9359"}}, "run_times": ["one phase's search with PET-MAD, and its r²SCAN+rVV10 relaxations in our DFT code (96 atoms): 117 s on 4 vCPUs (AMD EPYC).", "one phase's search with PET-MAD, and its r²SCAN+rVV10 relaxations in our DFT code (96 atoms): 120 s on 8 vCPUs (AMD EPYC).", "one phase's r²SCAN+rVV10 relaxations in our DFT code as a clamped film, with starts and steps from PET-MAD (96 atoms): 143 s on 8 vCPUs (AMD EPYC).", "r²SCAN+rVV10 relaxations and responses to fields and strains, for 1 phase, in our DFT code (96 atoms): 129 s on one H200.", "the phases relaxed again in r²SCAN, in our DFT code, with steps from PET-MAD (96 atoms): 130 s on 8 vCPUs (AMD EPYC).", "r²SCAN relaxations and responses to fields and strains, for 1 phase, in our DFT code (96 atoms): 76 s on one H200.", "the phases relaxed again in PBEsol, in our DFT code, with steps from PET-MAD (96 atoms): 88 s on 8 vCPUs (AMD EPYC).", "PBEsol relaxations and responses to fields and strains, for 1 phase, in our DFT code (96 atoms): 64 s on one H200.", "the phases relaxed again in LDA, in our DFT code, with steps from PET-MAD (96 atoms): 96 s on 8 vCPUs (AMD EPYC).", "LDA relaxations and responses to fields and strains, for 1 phase, in our DFT code (96 atoms): 58 s on one H200.", "HSE06 single points in our DFT code, with a search for lower electronic states (96 atoms): 13 s on one H200."]}